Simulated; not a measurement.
{"formula": "RbY(SeO3)Cl2", "space_group": "P-1", "property": "effective masses", "method": {"name": "r²SCAN without spin–orbit coupling or phonons, as the bare bands' conductivity masses, averaged over each edge's carriers at 300 K", "program": "The DFT code and BoltzTraP2 26.3.1"}, "notes": ["A carrier's mass is the harmonic mean over directions.", "The distance to the next band is the least at one k-point, among the states within 0.1 eV of the edge.", "A density-of-states mass gives the effective density of states at 300 K, and can lie under the conductivity mass where a band isn't parabolic.", "Values are capped at 50 mₑ. A heavier mass is only rough, and the interpolation's noise can make it far too light.", "Coordinates of k are in the reciprocal axes of the conventional cell.", "The remaining notes are on the crystal's structure and ground state.", "The gap in r²SCAN is typically 20 to 30% too narrow, by our tests."], "caution": "Some of these results are doubtful; see the notes after them.", "structure": {"cell": {"a": 6.585, "b": 6.991, "c": 8.833, "alpha": 80.98, "beta": 74.71, "gamma": 88.88}, "sites": [["Rb", "2i", 0.2349, 0.2188, 0.3847], ["Y", "2i", 0.1399, 0.7529, 0.9804], ["Se", "2i", 0.3689, 0.2601, 0.9117], ["Cl", "2i", 0.1048, 0.6875, 0.2889], ["Cl", "2i", 0.2438, 0.8293, 0.6654], ["O", "2i", 0.1829, 0.0765, 0.985], ["O", "2i", 0.1858, 0.4301, 0.9708], ["O", "2i", 0.4969, 0.7592, 0.9499]], "relaxed_in": "r²SCAN", "starting_structure": "a calculated one from the Materials Cloud three-dimensional crystals database, as copied in the data set Massive Atomic Diversity"}, "values": {"electron_mass_mₑ": 5.9, "electron_masses_by_direction_mₑ": {"at 3° from b": 3.6, "at 4° from a": 4.5, "normal to the ab plane": "over 50"}, "electron_density_of_states_mass_mₑ": 8.6, "effective_density_of_conduction_states_at_300_K_per_cm3": 6.4e+20, "conduction_bottom_at": "zone-boundary point k = (0.5, 0, 0.5)", "distance_to_the_next_conduction_band_eV": 0.0, "hole_mass_mₑ": 7.9, "hole_masses_by_direction_mₑ": {"at 10° from c": 5.9, "at 6° from the normal to the bc plane": 7.6, "at 2° from b": 12}, "hole_density_of_states_mass_mₑ": 7.0, "effective_density_of_valence_states_at_300_K_per_cm3": 4.6e+20, "valence_top_at": "zone-boundary point k = (0, 0.5, 0)", "distance_to_the_next_valence_band_eV": 0.01}, "ground_state": {"method": "r²SCAN", "program": "dft", "energy_above_hull_meV_per_atom": 0, "magnetic_order": "none"}, "notes_on_the_results": {"notes": ["Electrons, whose edge lies at the zone-boundary point k = (0.5, 0, 0.5): 3.56 mₑ at 3° from b, 4.54 at 4° from a and 150 normal to the ab plane, with a harmonic mean of 5.91. Their density-of-states mass, with all bands and valleys, is 8.63 mₑ. At the edge's own wavevector, the next band lies 0.82 eV higher. Among the states within 0.1 eV of the edge, that vertical distance falls to zero."], "on_the_method": {"known_error": "We have no test on bands as narrow as its electrons' and holes', whose masses depend strongly on the functional, and whose real carriers often hop as small polarons."}}, "run_times": {"this_property": ["r²SCAN single point with band energies, 5 runs (16 atoms, 30 k-points): from 11 s (bands at 74 k-points) to 30 s (bands at 320 k-points) on 16 vCPUs (AMD EPYC), summing to 1.8 min.", "BoltzTraP2, band interpolation and Boltzmann transport (16 atoms, 9 bands, 596 irreducible k-points): 8 s on 4 vCPUs (AMD EPYC).", "Together these used 29 vCPU-minutes."]}}